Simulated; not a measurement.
{"formula": "Ca2InAlS5", "space_group": "Cmc2_1", "property": "Seebeck coefficient against doping and temperature", "of": {"carriers": "holes"}, "method": {"name": "Boltzmann equation at a constant relaxation time, on HSE06's bands with spin–orbit coupling, as our own script fitted them to its levels and r²SCAN's", "program": "The DFT code and BoltzTraP2 26.3.1", "known_error": "In our only tests with gaps over 1 eV in r²SCAN, on three oxides and TiCoSb, whose gaps reach 2.2 eV, it fell short of all 14 measured coefficients, typically by a third. Our checks add no k-points between the lines that a note describes, so a value can occasionally be off by several times what they show, above all where many bands cross near an edge, as in a supercell."}, "notes": ["Each mass is that of one parabolic band with as many holes and the same conductivity or Seebeck coefficient.", "The values without an axis are for grains of all orientations side by side.", "While one sign of carrier conducts, the coefficient depends on how the relaxation time changes with energy, and not on its length. The second set of values has scattering in proportion to the density of states, which in doped crystals missed measurements by more, nearly always falling short, and sometimes had the wrong sign.", "Doping only moves the Fermi level in the static crystal's bands, which is crude at 10²¹ per cm³. Phonon drag and polarons are left out, and whether the crystal can be so doped or so heated isn't calculated.", "The remaining notes are on the crystal's structure and ground state.", "The gap in r²SCAN is typically 20 to 30% too narrow, by our tests."], "caution": "Some of these results are doubtful; see the notes after them.", "structure": {"cell": {"a": 3.785, "b": 17.015, "c": 12.076}, "sites": [["Ca", "4a", 0, 0.106, 0], ["Ca", "4a", 0, 0.1275, 0.3491], ["In", "4a", 0, 0.2147, 0.634], ["Al", "4a", 0, 0.4409, 0.2347], ["S", "4a", 0, 0.045, 0.6301], ["S", "4a", 0, 0.2824, 0.987], ["S", "4a", 0, 0.3127, 0.284], ["S", "4a", 0, 0.3609, 0.6675], ["S", "4a", 0, 0.4981, 0.8955]], "relaxed_in": "r²SCAN", "starting_structure": "a calculated one from the Alexandria database"}, "values": {"net_doping_per_cm3": [1e+18, 1e+19, 1e+20, 1e+21], "seebeck_coefficient_microvolt_per_K": {"300 K": [644, 446, 253, 88], "600 K": [728, 530, 333, 146], "900 K": [774, 575, 378, 186]}, "seebeck_coefficient_with_scattering_by_density_of_states_microvolt_per_K": {"300 K": [588, 390, 199, 49], "600 K": [677, 479, 283, 105], "900 K": [729, 531, 334, 147]}, "seebeck_coefficient_by_axis_microvolt_per_K": {"a": {"300 K": [667, 469, 276, 100], "600 K": [750, 552, 354, 165], "900 K": [799, 601, 403, 211]}, "b": {"300 K": [635, 436, 239, 76], "600 K": [735, 537, 341, 174], "900 K": [811, 613, 416, 235]}, "c": {"300 K": [637, 439, 246, 83], "600 K": [716, 518, 321, 131], "900 K": [753, 555, 357, 161]}}, "conductivity_over_relaxation_time_1e18_per_ohm_m_s": {"300 K": [0.018, 0.18, 1.8, 15], "600 K": [0.014, 0.14, 1.4, 12], "900 K": [0.012, 0.12, 1.2, 11]}, "conductivity_over_relaxation_time_by_axis_1e18_per_ohm_m_s": {"a": {"300 K": [0.013, 0.13, 1.4, 14], "600 K": [0.013, 0.13, 1.3, 12], "900 K": [0.012, 0.12, 1.2, 11]}, "b": {"300 K": [0.0048, 0.048, 0.47, 3.1], "600 K": [0.0036, 0.036, 0.35, 3.0], "900 K": [0.0033, 0.033, 0.33, 3.1]}, "c": {"300 K": [0.036, 0.36, 3.5, 28], "600 K": [0.027, 0.27, 2.6, 22], "900 K": [0.021, 0.2, 2.0, 17]}}, "fermi_level_below_the_valence_band_top_eV": {"300 K": [-0.13, -0.07, 0.0, 0.09], "600 K": [-0.32, -0.2, -0.08, 0.07], "900 K": [-0.53, -0.35, -0.17, 0.03]}, "conductivity_mass_in_electron_masses": {"300 K": [1.6, 1.6, 1.6, 1.9], "600 K": [2.0, 2.0, 2.0, 2.3], "900 K": [2.4, 2.4, 2.4, 2.7]}, "seebeck_mass_in_electron_masses": {"300 K": [3.2, 3.2, 3.2, 3.1], "600 K": [3.1, 3.1, 3.1, 2.9], "900 K": [2.9, 2.9, 2.9, 2.8]}, "highest_power_factor_over_relaxation_time_1e10_W_per_m_K2_s": {"300 K": 15, "600 K": 27, "900 K": 37}, "doping_at_that_power_factor_per_cm3": {"300 K": 4e+20, "600 K": 7e+20, "900 K": 1e+21}, "seebeck_coefficient_at_that_power_factor_microvolt_per_K": {"300 K": 151, "600 K": 172, "900 K": 186}, "gap_of_these_bands_eV": 3.05}, "ground_state": {"method": "r²SCAN", "program": "dft", "energy_above_hull_meV_per_atom": 37, "magnetic_order": "none"}, "notes_on_the_results": {"notes": ["The bands are r²SCAN's, corrected by a fit to HSE06's own levels at 48 k-points. Near the edges the fit misses a point that is left out of it by about 9 meV, on average.", "The bands have a gap of 3.05 eV, against a gap of 2.50 eV in r²SCAN with spin–orbit coupling.", "The sums count the calculated bands' states within 1.2 eV of the band edges, with BoltzTraP2's limit on the Fermi function's argument (fd._FD_XMAX) set to 60. For the second set, our script finds the mean squared velocity at each energy in bins of 0.005 meV, on up to eight randomly shifted k-meshes.", "BoltzTraP2 interpolated the bands from 693 k-points that symmetry leaves distinct, and misses further points near the edges by about 1 meV. The crystal's lattice planes lie up to 12.1 Å apart, so each k-point near a band edge was put on a line of 12 across the zone, at right angles to those planes. As a check, the sums were repeated with lines of half as many, and with a Fourier series that is smoother from one line to the next, each time with other random shifts. That changes the given tables of Seebeck coefficients and conductivities by 1% or less, with a coefficient's size taken as at least 86 μV/K and at most 500.", "The highest power factor is sought among the dopings of 10¹⁷ to 10²¹ per cm³ that give the coefficient the carriers' own sign, and leave the Fermi level within 0.5 eV of the gap. At 900 K it is still rising at one of those limits."]}, "run_times": {"this_property": ["r²SCAN+SOC single point with band energies, 7 runs (18 atoms, 24 k-points): from 27 s (bands at 6 k-points) to 2.0 min (bands at 97 k-points) on 16 vCPUs (Intel Xeon), summing to 9.6 min.", "Gaussian-process model of a hybrid's correction to the bands, 4 runs: 1 to 3 s each on 4 vCPUs (AMD EPYC), summing to 9 s.", "HSE06+SOC single point with band energies, 3 runs (18 atoms, 10 k-points, light settings): from 2.3 min (bands at 12 k-points) to 11 min (bands at 18 k-points) on 16 vCPUs, summing to 20 min.", "r²SCAN+SOC single point with band energies, 4 runs (18 atoms, 24 k-points, bands at 102 k-points): 3.3 to 5.4 min each on 16 vCPUs (Intel Xeon), summing to 17 min.", "BoltzTraP2, band interpolation and Boltzmann transport, 3 runs (18 atoms, 34 bands): from 25 s to 37 s (both of those: 693 irreducible k-points) on 4 vCPUs (AMD EPYC), summing to 92 s.", "Together these used 12 vCPU-hours."]}}